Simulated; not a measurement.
{"formula": "C12H8N4S4Zn", "space_group": "C2/c", "property": "band gap under pressure", "method": {"name": "r²SCAN+rVV10, from cells of slightly less and more volume with the shape and atoms relaxed, at 0 K", "program": "dft", "known_error": "In our tests of r²SCAN on nine mostly stiff crystals without moments, the gap's dE/d ln V was on average 1.0 eV from the measured one and its dE/dP 7 meV per GPa, though a soft crystal's error per GPa can be many times that."}, "notes": ["Its molecules, chains or layers are only weakly bound to one another, so the modulus, and any slope per GPa, is rough.", "The remaining notes are on the crystal's structure and ground state.", "The gap in r²SCAN+rVV10 is typically 20 to 30% too narrow, by our tests."], "caution": "Some of these results are doubtful; see the notes after them.", "structure": {"cell": {"a": 15.561, "b": 9.436, "c": 10.971, "beta": 101.77}, "sites": [["Zn", "4e", 0, 0.049, 0.25], ["C", "8f", 0.0349, 0.2836, 0.9348], ["C", "8f", 0.0406, 0.3653, 0.5984], ["C", "8f", 0.0404, 0.1886, 0.0316], ["C", "8f", 0.0969, 0.2504, 0.4371], ["C", "8f", 0.1082, 0.3479, 0.5329], ["C", "8f", 0.1716, 0.1146, 0.7711], ["N", "8f", 0.0236, 0.172, 0.4042], ["N", "8f", 0.1077, 0.0447, 0.7426], ["H", "8f", 0.0895, 0.2942, 0.8882], ["H", "8f", 0.0981, 0.1226, 0.0603], ["H", "8f", 0.1473, 0.2348, 0.3829], ["H", "8f", 0.1681, 0.4096, 0.5558], ["S", "8f", 0.0572, 0.4925, 0.7186], ["S", "8f", 0.2431, 0.2873, 0.1901]], "relaxed_in": "r²SCAN+rVV10", "starting_structure": "a measured one from the Crystallography Open Database"}, "values": {"gap_slope_with_pressure_meV_per_GPa": -91.1, "gap_slope_with_log_volume_eV": 0.84, "least_direct_gap_slope_with_log_volume_eV": null, "hydrostatic_bulk_modulus_GPa": 9.2}, "ground_state": {"method": "r²SCAN+rVV10", "program": "dft", "energy_above_hull_meV_per_atom": 239, "band_gap_eV": 2.96, "magnetic_order": "none"}, "notes_on_the_results": {"notes": ["With 2% less and more volume (steps of 0.02 in ln V), and the shape and atoms relaxed, the pressure changes by +0.20 and −0.17 GPa, which is a bulk modulus of 9.2 GPa. Each 1% of volume changes a by 0.49%, b by 0.26% and c by 0.26%, and the angles too.", "The r²SCAN+rVV10 gap changes by −18 meV when squeezed and by +16 meV when stretched, so dE/d ln V is 0.84 eV and dE/dP is −91.1 meV per GPa.", "The least direct gap changes by −23 meV when squeezed and by +13 meV when stretched. Those make no single slope. The squeezed side alone gives a dE/d ln V of 1.14 eV and the stretched side 0.67, and neither counts as a result.", "Its elastic constants didn't settle whether the structure is mechanically stable, and these results are for it with its symmetry kept.", "A slope of under 1 eV in the volume is within the method's error, so even its sign is unsure.", "The remaining notes are on the crystal's structure and ground state.", "Its volume ends 7% smaller than in the measured structure from which it began. The calculation leaves out thermal and zero-point expansion."]}, "run_times": {"this_property": ["r²SCAN+rVV10 relaxation in a fixed cell, 9 runs (58 atoms, 48 k-points): from 20 s (1 step) to 86 s (3 steps) on 16 vCPUs, summing to 7.6 min.", "r²SCAN+rVV10 single point with band energies, 3 runs (58 atoms, 18 k-points): from 19 s (bands at 31 k-points) to 20 s (bands at 32 k-points) on 16 vCPUs, summing to 59 s.", "Together these used 2.3 vCPU-hours."]}}